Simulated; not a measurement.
{"formula": "Y3ZrZn2", "space_group": "P4/mmm", "property": "plasma frequency and Fermi velocity", "method": {"name": "r²SCAN", "program": "The DFT code and BoltzTraP2 26.3.1", "known_error": "In our tests on 28 metals, its plasma frequencies missed the measured ones by 13% in the median and were mostly too high, most of all in the magnets Fe and FeSn, at 1.7 and 2.6 times the measured."}, "notes": ["BoltzTraP2 interpolated the bands from 3200 irreducible k-points. The sums over the Fermi surface are at 300 K, without spin–orbit coupling. The plasma frequency is Drude's, unscreened. All electrons are taken to have one mean free path λ, which isn't calculated. Correlations that make electrons heavier are left out.", "These are the figures of the magnetic order that is given, and can change much with that order.", "The remaining notes are on the crystal's structure and ground state.", "r²SCAN can give a metal moments that are too large, or that the real one lacks, and can choose the wrong order."], "structure": {"cell": {"a": 3.512, "c": 11.886}, "sites": [["Y", "1a", 0, 0, 0], ["Y", "2g", 0, 0, 0.307], ["Zr", "1d", 0.5, 0.5, 0.5], ["Zn", "2h", 0.5, 0.5, 0.1526]], "relaxed_in": "r²SCAN", "starting_structure": "a calculated one from the Alexandria database"}, "values": {"plasma_frequency_eV": 2.66, "rms_fermi_velocity_1e5_m_per_s": 2.74, "resistivity_times_mean_free_path_1e-16_ohm_m2": 20.5, "lowest_plasma_frequency_eV": 2.41, "highest_plasma_frequency_eV": 2.77, "resistivity_times_mean_free_path_along_best_axis_1e-16_ohm_m2": 19.4, "resistivity_times_mean_free_path_along_worst_axis_1e-16_ohm_m2": 23.2}, "ground_state": {"method": "r²SCAN", "program": "dft", "energy_above_hull_meV_per_atom": 69, "magnetic_order": "antiferromagnetic"}, "notes_on_the_results": {"notes": ["The plasma frequency is 2.77 eV in the ab plane and 2.41 along c, with a root mean square of 2.66. On their own k-mesh, these sums have 0.88 states per eV and atom at the Fermi level.", "The resistivity times λ is 19.4 × 10⁻¹⁶ Ω m² in the ab plane and 23.2 along c, with a harmonic mean of 20.5."]}, "run_times": {"this_property": ["r²SCAN single point with band energies, 15 runs (12 atoms, 294 k-points, spin-polarised): from 28 s (bands at 320 k-points) to 2.2 min (bands at 800 k-points) on 16 vCPUs, summing to 16 min.", "BoltzTraP2, band interpolation and Boltzmann transport, 5 runs (12 atoms): from 4 s (20 bands, 40 irreducible k-points) to 14 s (22 bands, 1,176 irreducible k-points) on 4 vCPUs (Intel Xeon), summing to 34 s.", "BoltzTraP2, band interpolation and Boltzmann transport (12 atoms, 22 bands, 3,200 irreducible k-points): 93 s on 32 vCPUs (AMD EPYC).", "Together these used 5.1 vCPU-hours."]}}